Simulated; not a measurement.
{"material": "amorphous SiO₂/largely crystalline HfO₂ with an oxide layer of 50% B and 50% Dy", "family": "dipole layers between amorphous silica and largely crystalline hafnia", "design": {"dopant": "B", "codopant": "Dy", "share": 50}, "added_cations_1e14_per_cm2": {"B": 3.63, "Dy": 3.63}, "method": "Learned potentials made this structure. NEP89 quenched the two films, and PET-MAD relaxed them, and then, with every mass set to 25 u, melted the middle of the stack at 5000 K, held it at 3200 K for 4.5 ps, cooled it to 1400 K in 9 ps and then to 100 K, and relaxed it. r²SCAN in our DFT code at 500 eV (PAW, Γ point, dipole correction) then relaxed it for up to 12 steps, towards 0.12 eV/Å. Atoms tagged 0 stayed where the potentials put them, and those tagged 2 moved as one body. The undoped stacks' and crystalline oxides' values were calculated beforehand in our DFT code, with the same PAW files. A threshold shift is the vacuum step of a blank, which is the same stack with a layer of HfO₂, less this stack's. The learned potential is poor for open 4f shells, so it melted Y in place of Dy, and only the DFT relaxation tells the two apart. There Dy is trivalent, with its 4f electrons held in the core, so their levels are left out of the gap.", "check_against_measurements": "This method missed its check: for six elements, differences between mean shifts were 0.32 V off, where 0.25 was allowed and predicting no change gives 0.44. That supports a large change's direction, and not its size. The other quantities are unchecked. No measured shift was compared for B. Measured with Dy alone, in other stacks: about −0.25 V from a 1 nm cap, of which an unknown share reached the interface (Van Elshocht et al., Journal of Vacuum Science and Technology B 27, 209, 2009).", "limits": "There is no silicon channel, gate metal or fixed charge, and the layer was put at the interface by hand. The potentials have no explicit long-range electrostatics. PET-MAD's energies favour large dipoles more than r²SCAN's do, so it probably exaggerates differences between layers. The slab's free faces can set its gap. The melt's height is fixed by an assumed volume for each oxide, which the added thickness mostly repeats.", "note": "This is one small glass. Its step scatters from glass to glass by 0.6 to 1.2 V, depending on the layer, so only the mean of many is a prediction. A state's shares are as our DFT code divides it among the atoms, and another division would give other shares.", "caution": "Some of these results are doubtful; see the notes after them.", "zero_of_the_shifts": "The blank only adds HfO₂ to HfO₂, which should shift nothing, yet its vacuum step lies 0.26 ± 0.05 V from that of the stack with no layer, for an unknown cause. So the zero of these shifts is unsure by about that much, and those from the blank were mostly more negative than the measured ones.", "threshold_shift_of_all_cells_V": {"mean": -0.361, "standard_error": 0.077, "cells": 128, "mean_from_the_stack_with_no_layer": -0.097}, "r2SCAN": {"vacuum_step_hafnia_less_silica_eV": -2.805, "slab_gap_eV": 3.686, "highest_filled_state_shares": {"O": 0.96, "Si": 0.03, "Hf": 0.0, "B": 0.0, "Dy": 0.01}, "lowest_empty_state_shares": {"O": 0.39, "Si": 0.0, "Hf": 0.61, "B": 0.0, "Dy": 0.0}, "threshold_shift_V": 0.909, "largest_force_left_eV_per_angstrom": 0.086, "dopants": {"B": {"effective_coordination_number": 2.96, "oxygen_bond_angstrom": 1.376, "share_of_its_oxygens_on_Si": 0.25, "share_of_its_oxygens_on_Hf": 0.58}, "Dy": {"effective_coordination_number": 5.98, "oxygen_bond_angstrom": 2.293, "share_of_its_oxygens_on_Si": 0.3, "share_of_its_oxygens_on_Hf": 0.7}}, "Si_O_Si_bridges": 42, "oxygens_on_one_Si": 12, "O_O_bonds": 0}, "structure_from_the_learned_potentials": {"cell_angstrom": [10.5, 10.5, 29.0], "elements": "O O O O Si Si O Si Si Si Si O O Si O O O O Si O O O Si O O O Si Si O Si Si Si Si O O O O Si O O O Si O Si O O O O Si O O O O O O Si Si O Si O O O O O Si O O O O Si O O Hf O O O O O O O O O O O O O O Hf O Hf O Hf O O Hf O O O O O Hf Hf O Hf O O O O O Hf O Hf Hf Hf O Hf O Hf O Hf O O O O O O Hf Hf Hf O Hf O O O Hf Hf Hf O O O O Hf Hf O O O O B O O O O Dy B Dy Dy O Dy B O B O O O", "tags": "11100110101111110100100100100100010101110111101110000011010011101010010111211112112221122211221212112121222222211222121212121112221211212112111211111111111111111111", "positions_angstrom": [[1.701, 2.851, 10.003], [3.16, 4.814, 13.458], [7.313, 3.814, 15.212], [1.158, 9.436, 7.31], [10.282, 9.322, 8.117], [7.626, 4.806, 11.456], [6.326, 9.136, 12.49], [3.871, 9.848, 6.625], [1.863, 1.742, 11.152], [7.702, 5.45, 6.576], [3.88, 0.184, 9.524], [4.698, 7.364, 11.147], [1.109, 5.031, 11.289], [0.02, 5.262, 12.491], [8.139, 0.136, 13.96], [4.871, 2.973, 14.03], [6.388, 6.367, 6.377], [2.479, 8.863, 16.333], [8.786, 3.986, 8.969], [4.925, 8.612, 6.455], [10.275, 4.509, 9.16], [4.45, 1.598, 8.946], [5.206, 7.167, 7.138], [2.713, 2.34, 12.412], [5.641, 7.363, 8.703], [8.546, 9.056, 5.537], [6.114, 4.066, 14.18], [4.771, 2.083, 7.433], [7.656, 3.997, 5.842], [1.231, 4.381, 9.816], [1.164, 9.407, 5.699], [3.706, 4.853, 8.033], [9.131, 0.048, 5.94], [4.694, 5.084, 9.354], [3.899, 6.18, 7.097], [8.014, 3.649, 10.348], [9.299, 10.493, 7.569], [4.85, 0.347, 16.543], [8.616, 10.19, 11.411], [6.758, 4.226, 12.68], [9.624, 7.906, 7.656], [10.214, 10.196, 11.134], [9.006, 6.528, 15.442], [7.86, 9.608, 12.762], [4.908, 9.887, 10.467], [0.422, 7.996, 5.291], [2.619, 0.492, 10.473], [6.772, 5.952, 10.716], [5.416, 6.422, 10.004], [3.931, 3.467, 7.201], [6.352, 2.299, 7.301], [4.395, 0.877, 6.39], [0.125, 0.099, 5.233], [2.744, 9.601, 5.44], [0.376, 1.147, 11.47], [10.306, 8.155, 13.204], [9.46, 7.758, 6.021], [0.481, 9.146, 12.115], [7.792, 2.586, 6.647], [8.871, 6.288, 5.8], [4.035, 0.228, 15.165], [3.674, 9.229, 12.808], [9.032, 5.478, 11.86], [8.246, 1.367, 5.658], [4.871, 8.892, 11.763], [8.867, 2.793, 7.858], [0.396, 8.816, 14.594], [2.251, 5.004, 8.732], [7.91, 5.144, 8.182], [3.283, 3.193, 13.688], [3.472, 9.816, 8.213], [0.004, 9.596, 9.665], [2.553, 9.608, 14.433], [1.329, 7.652, 18.423], [1.488, 9.341, 23.764], [8.355, 8.722, 16.093], [0.734, 5.488, 16.78], [8.622, 4.104, 17.952], [5.716, 5.778, 19.959], [6.73, 5.843, 23.767], [3.448, 9.311, 19.927], [3.37, 4.169, 18.029], [1.802, 7.591, 21.947], [9.545, 9.346, 23.714], [9.542, 5.85, 23.722], [6.247, 10.427, 19.139], [0.068, 2.284, 15.759], [5.583, 0.593, 23.335], [4.332, 4.1, 21.754], [8.174, 5.846, 22.245], [3.759, 6.855, 17.872], [4.475, 7.399, 19.66], [4.332, 0.593, 21.749], [7.058, 4.095, 21.951], [7.201, 5.934, 18.499], [7.057, 0.594, 21.951], [3.162, 5.822, 20.152], [4.288, 5.853, 23.712], [8.391, 5.737, 20.138], [1.073, 3.479, 19.123], [5.586, 4.095, 23.339], [4.592, 0.646, 19.658], [7.056, 7.595, 21.953], [4.597, 4.138, 19.519], [1.806, 0.593, 21.947], [9.585, 0.595, 21.761], [9.544, 2.344, 23.716], [6.731, 9.345, 23.767], [1.803, 4.097, 21.941], [2.92, 9.342, 22.231], [4.289, 9.346, 23.704], [9.756, 0.446, 19.431], [1.944, 9.637, 18.237], [0.34, 0.593, 23.342], [9.584, 4.097, 21.762], [5.582, 7.594, 23.339], [8.425, 0.715, 17.764], [0.34, 4.094, 23.342], [6.273, 7.811, 18.835], [0.338, 7.592, 23.345], [0.098, 9.856, 17.445], [1.487, 5.84, 23.765], [8.554, 9.365, 19.919], [1.487, 2.347, 23.758], [6.13, 4.256, 18.055], [1.254, 1.156, 18.948], [7.086, 2.436, 18.16], [2.923, 5.845, 22.234], [8.172, 9.345, 22.243], [4.29, 2.346, 23.703], [9.709, 4.179, 19.659], [6.731, 2.344, 23.763], [5.221, 5.488, 14.54], [1.274, 0.692, 14.593], [8.175, 2.344, 22.241], [10.161, 7.686, 19.746], [2.922, 2.346, 22.229], [5.701, 2.395, 19.687], [8.698, 2.283, 19.945], [9.585, 7.592, 21.761], [0.431, 5.793, 19.771], [1.984, 5.541, 18.325], [7.445, 9.215, 17.996], [4.332, 7.593, 21.751], [0.619, 9.466, 19.98], [2.305, 2.824, 14.946], [10.433, 4.184, 13.649], [8.067, 7.357, 15.937], [6.915, 6.849, 16.53], [3.707, 0.386, 17.804], [5.717, 9.452, 16.688], [0.44, 6.7, 13.134], [4.782, 7.457, 16.095], [3.887, 5.782, 14.094], [9.512, 4.308, 15.57], [9.588, 0.212, 15.523], [8.7, 8.219, 13.101], [0.211, 7.601, 16.445], [1.233, 1.992, 15.09], [3.035, 2.344, 20.009], [1.809, 2.348, 19.308], [8.905, 7.438, 18.202], [3.426, 6.996, 14.478], [5.835, 1.597, 16.856]]}, "structure_after_r2SCAN": {"cell_angstrom": [10.5, 10.5, 29.0], "elements": "O O O O Si Si O Si Si Si Si O O Si O O O O Si O O O Si O O O Si Si O Si Si Si Si O O O O Si O O O Si O Si O O O O Si O O O O O O Si Si O Si O O O O O Si O O O O Si O O Hf O O O O O O O O O O O O O O Hf O Hf O Hf O O Hf O O O O O Hf Hf O Hf O O O O O Hf O Hf Hf Hf O Hf O Hf O Hf O O O O O O Hf Hf Hf O Hf O O O Hf Hf Hf O O O O Hf Hf O O O O B O O O O Dy B Dy Dy O Dy B O B O O O", "tags": "11100110101111110100100100100100010101110111101110000011010011101010010111211112112221122211221212112121222222211222121212121112221211212112111211111111111111111111", "positions_angstrom": [[1.611, 2.729, 9.905], [3.065, 4.595, 13.5], [7.302, 3.516, 15.024], [1.158, 9.436, 7.31], [10.282, 9.322, 8.117], [7.611, 4.708, 11.414], [6.342, 9.016, 12.522], [3.871, 9.848, 6.625], [1.817, 1.628, 11.067], [7.702, 5.45, 6.576], [3.922, 0.161, 9.513], [4.752, 7.294, 11.122], [1.135, 4.866, 11.267], [0.037, 5.006, 12.46], [8.238, -0.194, 14.107], [4.834, 2.744, 13.905], [6.388, 6.367, 6.377], [2.61, 8.212, 16.327], [8.786, 3.986, 8.969], [4.925, 8.612, 6.455], [10.268, 4.521, 9.157], [4.45, 1.598, 8.946], [5.206, 7.167, 7.138], [2.658, 2.248, 12.308], [5.641, 7.363, 8.703], [8.546, 9.056, 5.537], [6.087, 3.81, 14.044], [4.771, 2.083, 7.433], [7.656, 3.997, 5.842], [1.23, 4.294, 9.764], [1.164, 9.407, 5.699], [3.706, 4.853, 8.033], [9.131, 0.048, 5.94], [4.718, 5.055, 9.338], [3.899, 6.18, 7.097], [8.0, 3.571, 10.309], [9.299, 10.493, 7.569], [5.048, -0.305, 16.51], [8.632, 10.026, 11.508], [6.654, 4.089, 12.545], [9.624, 7.906, 7.656], [10.215, 10.031, 11.172], [9.114, 5.93, 15.34], [7.894, 9.394, 12.834], [4.976, 9.868, 10.447], [0.422, 7.996, 5.291], [2.633, 0.405, 10.436], [6.835, 5.912, 10.68], [5.467, 6.378, 9.971], [3.931, 3.467, 7.201], [6.352, 2.299, 7.301], [4.395, 0.877, 6.39], [0.125, 0.099, 5.233], [2.744, 9.601, 5.44], [0.378, 0.985, 11.474], [10.315, 7.883, 13.184], [9.46, 7.758, 6.021], [0.465, 8.942, 12.142], [7.792, 2.586, 6.647], [8.871, 6.288, 5.8], [4.239, -0.452, 15.146], [3.659, 9.098, 12.67], [9.027, 5.282, 11.915], [8.246, 1.367, 5.658], [4.928, 8.822, 11.701], [8.867, 2.793, 7.858], [0.461, 8.402, 14.613], [2.251, 5.004, 8.732], [7.91, 5.144, 8.182], [3.236, 2.961, 13.634], [3.472, 9.816, 8.213], [-0.015, 9.499, 9.685], [2.693, 9.055, 14.384], [1.492, 6.886, 18.341], [1.692, 8.526, 23.679], [8.522, 8.097, 16.052], [0.857, 4.815, 16.671], [8.786, 3.33, 17.865], [5.88, 5.012, 19.857], [6.934, 5.028, 23.682], [3.652, 8.53, 19.854], [3.532, 3.423, 17.913], [2.006, 6.776, 21.862], [9.75, 8.531, 23.629], [9.746, 5.036, 23.636], [6.513, 9.804, 19.052], [0.144, 1.777, 15.689], [5.787, -0.221, 23.25], [4.537, 3.286, 21.669], [8.379, 5.032, 22.16], [3.92, 6.126, 17.772], [4.633, 6.609, 19.576], [4.537, -0.221, 21.664], [7.262, 3.281, 21.866], [7.352, 5.175, 18.409], [7.261, -0.22, 21.866], [3.334, 5.021, 20.056], [4.493, 5.038, 23.627], [8.557, 4.939, 20.044], [1.251, 2.695, 19.024], [5.791, 3.28, 23.253], [4.804, -0.112, 19.602], [7.261, 6.78, 21.868], [4.748, 3.371, 19.411], [2.01, -0.221, 21.862], [9.789, -0.22, 21.676], [9.748, 1.53, 23.63], [6.936, 8.53, 23.682], [2.007, 3.282, 21.856], [3.125, 8.528, 22.146], [4.494, 8.531, 23.619], [9.962, -0.368, 19.363], [2.141, 8.874, 18.204], [0.544, -0.222, 23.257], [9.788, 3.282, 21.677], [5.786, 6.779, 23.254], [8.635, -0.014, 17.701], [0.545, 3.279, 23.257], [6.43, 7.101, 18.836], [0.542, 6.777, 23.26], [0.24, 9.102, 17.49], [1.691, 5.025, 23.68], [8.74, 8.565, 19.848], [1.691, 1.532, 23.673], [6.321, 3.463, 18.024], [1.446, 0.37, 18.909], [7.277, 1.626, 18.202], [3.127, 5.03, 22.148], [8.377, 8.53, 22.158], [4.494, 1.531, 23.618], [9.883, 3.391, 19.555], [6.935, 1.53, 23.677], [5.193, 5.239, 14.446], [1.504, 0.188, 14.716], [8.379, 1.53, 22.156], [10.334, 6.892, 19.647], [3.126, 1.531, 22.144], [5.853, 1.645, 19.693], [8.88, 1.496, 19.896], [9.789, 6.777, 21.676], [0.603, 5.0, 19.674], [2.124, 4.79, 18.193], [7.606, 8.456, 17.93], [4.536, 6.778, 21.666], [0.812, 8.656, 19.962], [2.344, 2.434, 14.888], [10.504, 3.845, 13.54], [8.194, 6.751, 15.87], [7.035, 6.279, 16.498], [3.916, -0.328, 17.775], [5.91, 8.799, 16.667], [0.466, 6.432, 13.126], [4.872, 6.94, 16.044], [3.875, 5.569, 13.976], [9.522, 3.726, 15.418], [9.767, -0.336, 15.595], [8.707, 7.962, 13.098], [0.348, 6.954, 16.343], [1.354, 1.511, 15.08], [3.222, 1.575, 19.92], [1.995, 1.574, 19.226], [9.077, 6.656, 18.104], [3.506, 6.844, 14.285], [6.03, 0.935, 16.816]]}, "notes_on_the_results": {"known_limit": "Where our DFT code holds a lanthanide's 4f shell in the core, it uses pslibrary's PAW files with an added f projector. That projector was set by agreement with VASP, so a repeat in VASP isn't wholly independent. "}, "run_times": ["melt and quench of 2 cells with the learned potential PET-MAD, 64 runs (164 atoms): 2,063 to 5,415 s each on 4 vCPUs (AMD EPYC, Intel Xeon).", "r²SCAN relaxation in our DFT code, 128 runs (164 atoms): 121 to 945 s each on 16 vCPUs (AMD EPYC, Intel Xeon).", "HSE06 single point in our DFT code, 4 runs (164 atoms): 488 to 1,310 s each on 16 vCPUs (AMD EPYC, Intel Xeon)."]}